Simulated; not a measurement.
{"fragment": "CH3CH2CH2CH", "formula": "C4H8", "face": "Pt(111)", "about": "Part of a network of reactions for the thermal atomic layer deposition of Pt on itself. The slab was cut from the crystal at rev-vdW-DF2's lattice (a = 3.954 Å), and is 6.8 Å thick, with its lowest 50% of atoms held. In rev-vdW-DF2's tests of this slab with Cl, CO and an adatom, a finer k-mesh than the energies' moved an energy of adsorption by up to 0.02 eV (1.5%), a wider cell (where the site was the same) by 0.03 eV (1.7%), and more held layers by 0.04 eV (2.7%), where the percentages are of those energies' mean size.", "method": "Plane-wave PAW DFT. rev-vdW-DF2 made the structures and vibrations, from starts that learned potentials proposed, and r²SCAN+rVV10, optB88-vdW and RPBE are single points on those structures. optB88-vdW is close kin to rev-vdW-DF2, so their agreement shows little, and RPBE has no dispersion, so it binds large fragments too weakly. A star marks what is adsorbed. Each fragment is alone in its cell on a clean face, where a film that grows is crowded and rough. Energies are electronic, with no zero-point energy unless they say so. The slab is Pt76, with its lowest 38 atoms held, in a cell of 1.29 nm² by 25 Å, with a dipole correction. Its k-mesh is 2×2 shifted for structures and 3×3 shifted for energies, which are extrapolated from a Gaussian smearing of 0.2 eV. Each energy had a search for lower electronic states. rev-vdW-DF2's also tested for a magnet, and the other methods have spin only where it found one. Free molecules and solids were relaxed in rev-vdW-DF2 too, in cells and meshes of their own, and each method has one cutoff for them and the slab. Atoms count as bonded within 1.22 times the sum of their covalent radii plus 0.1 Å, and hollows of different stacking aren't told apart. Wavenumbers are with the slab held still, so by the reduced mass the stretch of a bond to one of its atoms is too low, by up to about half where that atom is much the lighter.", "search": "The learned potential PET-MAD relaxed 112 starts, which were made by docking it at random sites. It then tried 64 changes to the lowest. Another learned potential relaxed 144 more starts. DFT relaxed 4 of the proposed structures.", "known_errors": ["Against 9 binding energies of H, O and small molecules on Ru, Rh and Ir, derived from measurements, the mean absolute error was 0.33 eV (29% of the mean size) in rev-vdW-DF2, 0.49 (43%) in r²SCAN+rVV10, 0.33 (29%) in optB88-vdW and 0.29 (25%) in RPBE. In rev-vdW-DF2, all of them were too strong. RPBE's error is mostly that of NH₃ and two alkanes, which it binds too weakly or not at all. In rev-vdW-DF2, 7 differences between them of over 0.2 eV (0.61 on average) were 25% off, and 100% had the right sign. So rev-vdW-DF2 missed our pass mark (0.2 eV and 25%, with differences under 50% off and 85% right in sign). Trends between faces are barely tested. No measured case had a halogen, a precursor or a large ligand, or was on Mo or a compound.", "A random 75 early fragments were searched again, about three times as hard and from another seed. In rev-vdW-DF2 that found a state over 0.1 eV lower (3% of a mean formation energy) in 6 of them, by at most 0.8 eV. The larger ones among them had had about 50 to 65 starts on PET-MAD, where later ones have 112."], "first_starts_that_became_something_else_on_PET-MAD": {"CH3CH2CH2C* + H*": 1, "cyclo[CH(CH3)CH2CH2]*": 1, "CH3CH2CHCH2*": 1, "CH3CH2CCH* + 2 H*": 1}, "formation_energy_eV": {"reaction": "4 CH4(g) → CH3CH2CH2CH* + 4 H2(g)", "rev-vdW-DF2": 2.22, "r²SCAN+rVV10": 2.35, "optB88-vdW": 2.21, "RPBE": 3.56, "range": "1.35 eV, 52% of their mean size (0.14 eV without RPBE)", "signs": "agree"}, "in_rev-vdW-DF2": {"bonded": "C to 2 Pt", "bonds_to_the_slab_Å": {"C1–Pt(s)": [2.06, 2.06]}, "own_bonds_Å": {"C1–C3": 1.5, "C3–C6": 1.54, "C6–C9": 1.53}, "bader_charge_e": 0.05, "bader_charges_e": {"C1": -0.14, "C3": 0.03, "C6": 0.05, "C9": 0.03}, "work_function_eV": {"clean": 5.95, "with_it": 5.33}, "d_band_centre_of_the_bonded_atoms_when_clean_eV": -2.18, "largest_move_of_a_slab_atom_Å": 0.18, "wavenumbers_cm-1": "35 55 86 131 208 223 256 383 433 579 713 801 828 870 997 1014 1050 1056 1169 1204 1246 1261 1301 1364 1371 1425 1446 1450 2626 2900 2913 2925 2938 2950 3000 3015", "poses_and_their_eV_above_it_on_the_structures_mesh": [["C to 2 Pt", 0.0], ["C to 2 Pt", 0.03]], "structure_Å": "C1 0.00 0.00 1.70; H2 -0.96 -0.10 2.24; C3 1.16 0.15 2.64; H4 2.14 0.14 2.10; H5 1.19 -0.73 3.30; C6 1.10 1.44 3.48; H7 0.17 1.43 4.08; H8 1.02 2.30 2.79; C9 2.33 1.59 4.37; H10 3.24 1.64 3.76; H11 2.43 0.75 5.07; H12 2.27 2.52 4.96; Pt(s) 0.09 -1.39 0.18; Pt(s) -0.23 1.35 0.15"}, "run_times": ["a search for a fragment's poses with the learned potential PET-MAD (88 atoms): 531 s on 16 vCPUs (Intel Xeon).", "relaxations with a learned potential, and not DFT (88 atoms): 27 s on one shared H100.", "rev-vdW-DF2 relaxation of a slab, 5 runs (76 to 88 atoms): 85 to 379 s each on 16 vCPUs (AMD EPYC, Intel Xeon).", "rev-vdW-DF2 single point on a slab, with a search for lower electronic states, 3 runs (76 to 88 atoms): 26 to 1,276 s each on 16 vCPUs (AMD EPYC, Intel Xeon).", "r²SCAN+rVV10 single point on a slab, with a search for lower electronic states, 2 runs (76 to 88 atoms): 201 to 769 s each on 16 vCPUs (AMD EPYC, Intel Xeon).", "optB88-vdW single point on a slab, with a search for lower electronic states, 2 runs (76 to 88 atoms): 89 to 106 s each on 16 vCPUs (AMD EPYC).", "RPBE single point on a slab, with a search for lower electronic states, 2 runs (76 to 88 atoms): 57 to 88 s each on 16 vCPUs (AMD EPYC, Intel Xeon).", "rev-vdW-DF2 force constants of an adsorbate by finite differences in the DFT code, 2 runs (88 atoms): 979 to 1,114 s each on 16 vCPUs (AMD EPYC)."]}